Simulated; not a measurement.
{"what": "Modifying a surface, as before an etch: added F, on bare Rh(100)", "coverage": "32 F atoms in the cell, which is 27.9 per nm², or 2 for each (1×1) cell of the unreconstructed face", "series": "The coverage changes, through 1, 4, 8, 12, 16, 24 and 32 in the cell.", "method": "Plane-wave PAW DFT in our DFT code, with a smooth cutoff centred on 570 eV, a Γ-centred 3×3 mesh, a dipole correction, and Gaussian smearing of 0.2 eV, extrapolated to zero. Slabs and gases were relaxed in r²SCAN+rVV10. RPBE and rev-vdW-DF2 are single points on the r²SCAN+rVV10 structures and lattice, and of those only rev-vdW-DF2 has dispersion. The cell keeps the untreated lattice, so a modified layer can be strained. Energies have no zero-point, thermal or spin–orbit terms, and none is a barrier. Each slab's energy had a search for lower electronic states, spin-polarised ones included. Each gas is the lowest of a few shapes, in each functional's own lowest spin, which needn't be the measured ground state.", "starting_surface": "Rh₈₀, over 114.8 Å². The slab was cut from the bulk crystal, with 5 atomic layers. The lowest 2 are held at the bulk's places.", "search": "Basin hopping with short anneals, on the learned potentials PET-MAD-XS and PET-MAD-S (1.6), which have no spin, tried 27,973 structures, with the added atoms on the surface, in its bonds and beneath it. From the lowest, 200 more were tried on another learned potential. The lowest structures on like materials and with other added elements were also tried here, first on a learned potential. The surface's own atoms could move, but none was added or lost. A structure didn't count if a molecule had come off, if two like added atoms had bonded, if one lay among the held atoms, or if it stood over 6 Å above the starting top. DFT calculated 20 of them and relaxed 9, with PET-MAD-S choosing the optimiser's steps. DFT ranked them without spin, apart from the few that had a search for lower states, and then tried 13 of the others again with spin. The lowest in this cell needn't be the real surface's form, nor one that it can reach.", "known_errors": "This kind's check against measurements passed for structures, and missed for energies and levels. In r²SCAN+rVV10, 25 bond lengths of adatoms on metals, Si and Ge were off by a mean 1.3% (0.03 Å), and the commonest site was right in all 30 layers, though for I on Ni(100) the lowest structure was a rebuilt one, and not the measured overlayer. It overbound H, O, Cl and I on metals by a mean 12% of the bond to the free atom (0.41 eV in 14 cases, against a mark of 8%), and by 28% in the four with a halogen. On those 14, rev-vdW-DF2 erred by 12% and RPBE by 5%. They take the lowest calculated coverage, which can be below the measured one. In r²SCAN+rVV10, eight changes of a work function, ionisation energy or electron affinity were off by a mean 38% (0.51 eV, against a mark of 25%), and 11 of 12 measured signs were right. The largest error was 87% (2.6 eV), for O on diamond, where the search found a rebuilt layer that the real surface needn't have. Against nine measured enthalpies of reactions among main-group gases, the bare electronic energies were off by a mean 2% (0.16 eV) in r²SCAN+rVV10, 8% in RPBE, 5% in rev-vdW-DF2 and 2% in HSE06. Against four of tungsten's fluorides, which also lack spin–orbit coupling, r²SCAN+rVV10 overbound by a mean 7% (0.9 eV). Removal energies haven't been checked against measurements, and aren't etch rates. They can jump by several eV between coverages, with how well the hole heals. Of about 1,600 whose remaining atoms another calculation also reached, a fifth were over 10% lower with the rest in its lowest known form. RPBE's removal energies can be far below the others'. In one test each on Si, TiN and HfO₂, relaxing the slabs in RPBE at its own volume raised them by 1, 5 and 19% (up to 0.65 eV), which closed under a fifth of that difference. A second search, twice as hard and from another seed, ended over 0.05 eV a cell above or below the first in 3 of 78 plain overlayers, and in 33 of 76 rebuilt layers. Those 33 differed by a median 3% of the mean reaction energy (0.04 eV), and four by over 10%. On the same structures and one k-point, VASP differed from our DFT code by a mean 0.7% in both 173 reaction energies (0.01 eV) and 100 removal energies (0.03 eV). Lower structures can still have been missed. A rebuilt layer's shift of levels depends on the structure that its search ended in, which all the methods share. In 76 such layers a second search moved it by a mean 22% (0.24 eV) in r²SCAN+rVV10, and by up to 2 eV, with a change of sign. It moved 78 plain overlayers' shifts by a mean 4%, and seven of those by 0.05 to 0.5 eV.", "doubts": ["Some of these results are doubtful; see the notes after them."], "lowest_structure_in_r²SCAN+rVV10": "Back bonds broken in the cell: 55. Added atoms that lie beneath a neighbour: 16. Atoms other than H, N, O, S and halogens that lie over 1.2 Å from the starting places that they best match: 8 Rh (up to 4.5 Å; 8 lifted by over 1.5 Å, and at most 3.1). With so many moved, another matching of the atoms could give far fewer broken and new bonds. New bonds among the surface's own atoms: 2 Rh–Rh.", "reaction_energies_eV (negative is downhill)": [{"reaction": "1/2 F₂(g) → F(surface)", "mean_from_the_starting_surface": {"r²SCAN+rVV10": -2.46, "RPBE": -1.88, "rev-vdW-DF2": -2.14}, "methods_on_its_sign": "they agree", "mean_from_24_to_32_in_the_cell": {"r²SCAN+rVV10": -2.17, "RPBE": -1.64, "rev-vdW-DF2": -1.78}}, {"reaction": "F(g) → F(surface)", "mean_from_the_starting_surface": {"r²SCAN+rVV10": -3.32, "RPBE": -2.86, "rev-vdW-DF2": -3.32}, "methods_on_its_sign": "they agree"}, {"reaction": "HF(g) → F(surface) + 1/2 H₂(g)", "mean_from_the_starting_surface": {"r²SCAN+rVV10": 0.35, "RPBE": 0.82, "rev-vdW-DF2": 0.57}, "methods_on_its_sign": "they agree"}], "taking_off_an_atom": {"about": "The energy to take one atom of the surface into the gas, alone or with ligands from within 5 Å. PET-MAD-S ranked up to 12 unlike atoms that have enough within that reach, mostly with only their own and the nearest others, and DFT relaxed what the easiest of those left behind. That had no further search, so each value is an upper bound on its reaction's energy in this cell. A lone atom was taken from a modified site. Bonds and moves are net changes, since a like atom can drop into the hole. Only these products were tried.", "from_this_surface": [{"leaves_as": "Rh(g)", "its_unpaired_electrons_in_r²SCAN+rVV10": 3, "energy_eV": {"r²SCAN+rVV10": 5.74, "RPBE": 4.49, "rev-vdW-DF2": 5.93}, "methods_on_the_sign": "they agree", "bonds_cut": {"Rh–Rh": 6, "Rh–F": 2}, "atoms_tried": 10, "largest_move_of_the_rest_Å": 0.37, "doubts": ["Some of these results are doubtful; see the notes after them."], "notes_on_the_results": {"doubts": ["It's magnetic in r²SCAN+rVV10 (14.9 μB over all atoms) but hardly or not at all in RPBE, so that may be r²SCAN's known excess of magnetism.", "In r²SCAN+rVV10 the program warned of: unconfirmed state.", "In RPBE the program warned of: unconfirmed state.", "In rev-vdW-DF2 the program warned of: unconfirmed state."]}}, {"leaves_as": "RhF₃(g)", "its_unpaired_electrons_in_r²SCAN+rVV10": 2, "energy_eV": {"r²SCAN+rVV10": 4.29, "RPBE": 2.92, "rev-vdW-DF2": 4.23}, "methods_on_the_sign": "they agree", "bonds_cut": {"Rh–Rh": 1, "Rh–F": 6}, "its_ligands": "It had 3 of its 3 ligands already.", "atoms_tried": 10, "largest_move_of_the_rest_Å": 1.28, "doubts": ["Some of these results are doubtful; see the notes after them."], "notes_on_the_results": {"doubts": ["It's magnetic in r²SCAN+rVV10 (12.8 μB over all atoms) but hardly or not at all in RPBE, so that may be r²SCAN's known excess of magnetism."]}}], "from_the_starting_surface": [{"leaves_as": "Rh(g)", "its_unpaired_electrons_in_r²SCAN+rVV10": 3, "energy_eV": {"r²SCAN+rVV10": 6.48, "RPBE": 5.55, "rev-vdW-DF2": 6.83}, "methods_on_the_sign": "they agree", "bonds_cut": {"Rh–Rh": 8}, "atoms_tried": 1, "largest_move_of_the_rest_Å": 0.04, "doubts": ["Some of these results are doubtful; see the notes after them."], "notes_on_the_results": {"doubts": ["In r²SCAN+rVV10 the program warned of: unconfirmed nonmagnetic state."]}}]}, "the_modified_layer": {"about": "All in r²SCAN+rVV10, as means over each group. For the surface's own atoms, two numbers are the values before and after the modification. Bonds are judged by distance. A back bond joins two of the starting surface's atoms, other than H and terminal groups, and counts as broken once it's 25% longer or another atom has gone into it. ICOHP (more negative for a stronger covalent bond, and not a bond energy) and the bond order ICOBI come from our DFT code's own, still provisional projection, and compare only between bonds of the same elements. Bader's charges are left out where their basins are in doubt. Löwdin's depend on the projection, and show only trends.", "added_atoms": [{"atoms": "16 F, bonded to 2 Rh", "height_over_those_Å": 1.14, "Bader_charge_e": -0.57, "Löwdin_charge_e": -0.46, "F–Rh": {"length_Å": 2.025, "range_Å": [2.0, 2.08], "ICOHP_eV": -2.53, "ICOBI": 0.34}}, {"atoms": "9 F, bonded to 2 Rh, with at least one of those over 0.6 Å above it", "height_over_those_Å": -0.67, "Bader_charge_e": -0.59, "Löwdin_charge_e": -0.47, "F–Rh": {"length_Å": 2.039, "range_Å": [2.0, 2.15], "ICOHP_eV": -2.43, "ICOBI": 0.34}}, {"atoms": "7 F, bonded to 3 Rh, with at least one of those over 0.6 Å above it", "height_over_those_Å": 0.52, "Bader_charge_e": -0.63, "Löwdin_charge_e": -0.51, "F–Rh": {"length_Å": 2.179, "range_Å": [1.95, 2.36], "ICOHP_eV": -1.63, "ICOBI": 0.2}}], "lowest_and_highest_added_atom_over_the_starting_top_Å": [-0.33, 4.49], "mean_distance_to_the_nearest_like_added_atom_Å": {"F": 2.58}, "the_surface's_atoms": [{"atoms": "9 Rh, bonded to 1 F of the added atoms", "rise_Å": -0.01, "Bader_charge_e": [0.04, 0.27], "change_of_Löwdin_charge_e": 0.2, "size_of_the_Hirshfeld_moment_μB": [0, 0.13], "back_bonds_an_atom": {"before": 11.6, "kept": 9.2, "broken": 2.3}, "kept_back_bonds": {"to": "Rh", "length_Å": [2.671, 2.673], "ICOHP_eV": [-1.19, -1.22], "ICOBI": [0.211, 0.245]}}, {"atoms": "7 Rh, bonded to 2 F of the added atoms", "rise_Å": -0.09, "Bader_charge_e": [-0.04, 0.39], "change_of_Löwdin_charge_e": 0.32, "size_of_the_Hirshfeld_moment_μB": [0, 0.14], "back_bonds_an_atom": {"before": 8.0, "kept": 5.9, "broken": 2.1}, "kept_back_bonds": {"to": "Rh", "length_Å": [2.64, 2.604], "ICOHP_eV": [-1.29, -1.45], "ICOBI": [0.261, 0.328]}}, {"atoms": "8 lifted Rh, bonded to 6 F of the added atoms", "rise_Å": 2.99, "Bader_charge_e": [-0.04, 1.65], "change_of_Löwdin_charge_e": 1.31, "back_bonds_an_atom": {"before": 8.0, "kept": 0.5, "broken": 7.5, "new": {"Rh": 0.5}}, "kept_back_bonds": {"to": "Rh", "length_Å": [2.678, 2.866], "ICOHP_eV": [-1.44, -0.09], "ICOBI": [0.283, 0.042]}}], "broken_back_bonds_in_the_cell": 55, "the_cell's_net_and_summed_absolute_moments_μB": {"after": [6.15, 11.5], "note": "8.3 of that last sum lies on the held atoms at the slab's back, and not in the modified layer."}}, "levels_eV": {"work_function_before_and_after": {"r²SCAN+rVV10": [5.2, 6.69], "RPBE": [4.92, 6.44], "rev-vdW-DF2": [5.38, 6.81]}, "its_change": {"r²SCAN+rVV10": 1.49, "RPBE": 1.52, "rev-vdW-DF2": 1.43}}, "other_structures": {"others_that_r²SCAN+rVV10_relaxed_to_within_0.01_to_0.2_eV_a_cell": 1}, "structure": {"about": "Relaxed in r²SCAN+rVV10, in Cartesian Å, and without its 32 deepest atoms.", "cell": [[10.714, 0.0, 0.0], [0.0, 10.714, 0.0], [0.0, 0.0, 27.0]], "added": ["F 2.26 0.10 14.00", "F 2.28 5.46 13.95", "F 7.64 2.78 13.91", "F 7.69 8.10 13.86", "F 4.99 9.40 13.37", "F 5.01 1.39 13.37", "F 4.97 4.06 13.35", "F 5.01 6.74 13.33", "F 10.34 1.44 13.33", "F 10.32 4.13 13.33", "F 10.30 9.49 13.26", "F 10.36 6.82 13.24", "F 2.28 9.52 11.83", "F 2.36 1.31 11.81", "F 2.32 4.17 11.79", "F 7.69 1.51 11.77", "F 7.66 3.98 11.75", "F 7.63 9.36 11.74", "F 2.34 6.66 11.74", "F 7.68 6.88 11.69", "F 4.83 2.70 11.03", "F 4.84 8.06 11.03", "F 4.89 0.02 11.01", "F 10.34 2.71 11.00", "F 4.90 5.38 10.98", "F 10.35 5.39 10.95", "F 10.27 8.12 10.80", "F 10.58 0.01 10.80", "F 6.73 2.67 9.21", "F 6.74 5.37 9.19", "F 6.77 8.08 9.18", "F 6.77 10.68 9.18"], "others": ["Rh 3.74 0.05 12.60", "Rh 3.74 5.41 12.55", "Rh 9.08 2.77 12.52", "Rh 0.88 0.11 12.51", "Rh 0.88 5.44 12.49", "Rh 6.21 2.74 12.48", "Rh 6.22 8.09 12.46", "Rh 9.08 8.14 12.41", "Rh 3.90 9.38 9.46", "Rh 1.24 9.36 9.45", "Rh 3.87 1.37 9.44", "Rh 3.86 6.67 9.44", "Rh 3.85 4.02 9.43", "Rh 9.50 1.33 9.40", "Rh 9.48 6.71 9.39", "Rh 9.47 4.02 9.38", "Rh 2.62 8.03 7.73", "Rh 2.62 0.01 7.73", "Rh 2.61 5.36 7.70", "Rh 2.61 2.68 7.70", "Rh 8.14 2.67 7.70", "Rh 5.31 0.01 7.69", "Rh 5.31 8.03 7.69", "Rh 5.30 2.68 7.69", "Rh 5.30 5.36 7.69", "Rh 8.14 5.36 7.68", "Rh 8.17 10.71 7.68", "Rh 8.16 8.04 7.68", "Rh 0.09 2.67 7.64", "Rh 0.08 5.37 7.63", "Rh 0.04 10.70 7.63", "Rh 0.04 8.05 7.62", "Rh 6.68 9.38 5.82", "Rh 6.69 1.35 5.81", "Rh 6.69 6.69 5.81", "Rh 4.02 1.34 5.80", "Rh 6.69 4.02 5.79", "Rh 4.03 6.70 5.79", "Rh 4.03 9.37 5.79", "Rh 4.03 4.02 5.79", "Rh 9.38 1.33 5.78", "Rh 9.38 6.70 5.78", "Rh 9.37 4.02 5.77", "Rh 9.36 9.37 5.76", "Rh 1.34 9.38 5.76", "Rh 1.34 4.02 5.76", "Rh 1.35 1.34 5.75", "Rh 1.36 6.69 5.75"]}, "notes_on_the_results": {"doubts": ["It's magnetic in r²SCAN+rVV10 (11.5 μB over all atoms) but hardly or not at all in RPBE, so that may be r²SCAN's known excess of magnetism.", "In r²SCAN+rVV10 the program warned of: unconfirmed state.", "In RPBE the program warned of: unconfirmed state.", "In rev-vdW-DF2 the program warned of: unconfirmed state.", "Of the starting surface: In r²SCAN+rVV10 the program warned of: unconfirmed nonmagnetic state."]}, "run_times": ["r²SCAN+rVV10 relaxation of the starting surface in our DFT code, with other functionals' single points (80 atoms): 3,024 s on 16 vCPUs (AMD EPYC).", "r²SCAN+rVV10 relaxations of a gas in our DFT code, with other functionals' single points, 6 runs (1 to 4 atoms): 29 to 2,382 s each on 8 vCPUs (AMD EPYC).", "relaxations with the treatment undone, on the learned potential PET-MAD-S (1.6): 33 s on 32 vCPUs (AMD EPYC 9755).", "r²SCAN+rVV10 relaxations of the surfaces that products leave behind, in our DFT code, with other functionals' single points, 2 runs (79 to 111 atoms): 1,570 to 19,291 s each on 32 vCPUs (AMD EPYC, AMD EPYC 9755).", "basin hopping on the learned potentials PET-MAD-XS and PET-MAD-S (1.6), 2 runs (112 atoms): 2,668 to 3,593 s each on 16 vCPUs (AMD EPYC, Intel Xeon).", "random changes to structures, with no calculation: 8 s on 4 vCPUs (Intel Xeon).", "relaxations with a learned potential, and not DFT, 3 runs (112 atoms): 2 to 31 s each on one shared H100.", "r²SCAN+rVV10 relaxations of a coverage's candidates in our DFT code, with other functionals' single points, 2 runs (112 atoms): 23,145 to 33,484 s each on 32 vCPUs (Intel Xeon, Intel Xeon 6975P-C)."]}